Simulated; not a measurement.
{"formula": "C6H12N2S4", "space_group": "C2/m", "property": "band gap under pressure", "method": {"name": "r²SCAN+rVV10, from cells of slightly less and more volume with the shape and atoms relaxed, at 0 K", "program": "dft", "known_error": "In our tests of r²SCAN on nine mostly stiff crystals without moments, the gap's dE/d ln V was on average 1.0 eV from the measured one and its dE/dP 7 meV per GPa, though a soft crystal's error per GPa can be many times that."}, "notes": ["Its molecules, chains or layers are only weakly bound to one another, so the modulus, and any slope per GPa, is rough.", "The remaining notes are on the crystal's structure and ground state.", "In a crystal of molecules, the gap in r²SCAN+rVV10 was typically 35 to 45% narrower than by G₀W₀ in our tests."], "caution": "Some of these results are doubtful; see the notes after them.", "values": {"gap_slope_with_pressure_meV_per_GPa": -185, "gap_slope_with_log_volume_eV": 2.13, "least_direct_gap_slope_with_log_volume_eV": 2.06, "hydrostatic_bulk_modulus_GPa": 11.5}, "structure": {"cell": {"a": 10.431, "b": 6.857, "c": 8.105, "beta": 116.65}, "sites": [["C", "4i", 0.1355, 0, 0.4192], ["C", "4i", 0.2587, 0, 0.922], ["C", "4i", 0.3456, 0, 0.3021], ["H", "4i", 0.0195, 0, 0.3687], ["H", "4i", 0.3008, 0, 0.8209], ["H", "8j", 0.1808, 0.131, 0.5005], ["H", "8j", 0.1939, 0.1304, 0.9036], ["N", "4i", 0.4276, 0, 0.4781], ["S", "4i", 0.1597, 0, 0.2131], ["S", "4i", 0.4171, 0, 0.142]], "relaxed_in": "r²SCAN+rVV10", "starting_structure": "a measured one from the Crystallography Open Database"}, "ground_state": {"method": "r²SCAN+rVV10", "program": "dft", "energy_above_hull_meV_per_atom": 213, "band_gap_eV": 2.51, "magnetic_order": "none"}, "notes_on_the_results": {"notes": ["With 2% less and more volume (steps of 0.02 in ln V), and the shape and atoms relaxed, the pressure changes by +0.25 and −0.21 GPa, which is a bulk modulus of 11.5 GPa. Each 1% of volume changes a by 0.24%, b by 0.50% and c by 0.31%, and the angles too.", "The r²SCAN+rVV10 gap changes by −43 meV when squeezed and by +42 meV when stretched, so dE/d ln V is 2.13 eV and dE/dP is −184.5 meV per GPa.", "The least direct gap changes by −42 meV when squeezed and by +40 meV when stretched, so its dE/d ln V is 2.06 eV and its dE/dP is −178.4 meV per GPa.", "Its elastic constants didn't settle whether the structure is mechanically stable, and these results are for it with its symmetry kept.", "The remaining notes are on the crystal's structure and ground state.", "Its volume ends 8% smaller than in the measured structure from which it began. The calculation leaves out thermal and zero-point expansion."]}, "run_times": {"this_property": ["r²SCAN+rVV10 relaxation in a fixed cell, 7 runs (24 atoms, 144 k-points): from 6 s (1 step) to 18 s (9 steps) on 16 vCPUs (AMD EPYC), summing to 83 s.", "r²SCAN+rVV10 single point with band energies, 3 runs (24 atoms, 45 k-points, bands at 58 k-points): 5 to 6 s each on 16 vCPUs, summing to 17 s.", "Together these used 27 vCPU-minutes."]}}